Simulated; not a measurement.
{"formula": "Nb6WGa", "space_group": "Pm-3", "property": "Bader charges", "method": {"name": "r²SCAN, with Bader's analysis of the density", "program": "our DFT code", "known_error": "In our tests on over 100 crystals, our DFT code's and VASP's mean charges of an element differed by 0.01 e in the median, and by about 0.3 e at most, in perchlorates, where our DFT code's match a calculation with all the electrons."}, "notes": ["A Bader charge is not an oxidation state: in a salt it's usually smaller, and in an alloy it also counts how the atoms share the space.", "Our own script averages the atoms' charges, and gives any maximum of the density on a bond between two like atoms of a non-metal or metalloid to those atoms.", "Electrons between the atoms, as in an electride, count as an atom's unless the density has a maximum there.", "The values leave out spin–orbit coupling."], "structure": {"cell": {"a": 5.186}, "sites": [["Nb", "6f", 0.2446, 0, 0.5], ["W", "1a", 0, 0, 0], ["Ga", "1b", 0.5, 0.5, 0.5]], "relaxed_in": "r²SCAN", "starting_structure": "a calculated one from the Alexandria database"}, "values": {"mean_charges_e": {"Nb": 0.38, "W": -1.26, "Ga": -1.0}, "mean_basin_volumes_Å3": {"Nb": 16.5, "W": 21.8, "Ga": 18.6}}, "ground_state": {"method": "r²SCAN", "program": "our DFT code", "energy_above_hull_meV_per_atom": 9, "magnetic_order": "none"}, "run_times": {"this_property": ["Our DFT code, r²SCAN single point with Bader charges (8 atoms, 686 k-points): 34 s on 4 vCPUs (AMD EPYC)."]}}